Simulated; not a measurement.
{"formula": "NaSrP", "space_group": "P-62m", "property": "band gap", "method": {"name": "HSE06, without phonons or spin–orbit coupling, but for the values that name the coupling", "program": "dft", "known_error": "In our tests on 150 semiconductors to which it gave 1 to 4 eV, HSE06 missed the measured gap by 0.3 eV on average, and was up to about 1 eV too narrow in ionic ones."}, "values": {"band_gap_eV": 2.04, "gap_type": "direct", "valence_top_at": "Γ", "conduction_bottom_at": "Γ", "least_direct_gap_eV": 2.04, "band_gap_with_spin_orbit_eV": 2.04}, "structure": {"cell": {"a": 7.631, "c": 4.47}, "sites": [["Na", "3f", 0.2417, 0, 0], ["Sr", "3g", 0.5848, 0, 0.5], ["P", "1b", 0, 0, 0.5], ["P", "2c", "1/3", "2/3", 0]], "relaxed_in": "r²SCAN+rVV10", "starting_structure": "a calculated one from the Materials Project"}, "ground_state": {"method": "r²SCAN+rVV10", "program": "dft", "energy_above_hull_meV_per_atom": 0, "band_gap_eV": 1.75, "magnetic_order": "none"}, "notes_on_the_results": {"notes": ["Spin–orbit coupling doesn't change the gap in r²SCAN on this structure, and so is taken not to change HSE06's."]}, "run_times": {"this_property": ["HSE06 single point with band energies (9 atoms, 45 k-points, bands at 2 k-points): 14 s on 16 vCPUs (AMD EPYC).", "r²SCAN single point, 2 runs (9 atoms): 6 s (45 k-points) and 9 s (225 k-points) on 4 vCPUs (AMD EPYC).", "r²SCAN single point with band energies, 2 runs (9 atoms, 45 k-points): 6 s (bands at 3 k-points) and 13 s (bands at 47 k-points) on 4 vCPUs (AMD EPYC).", "r²SCAN+SOC single point with band energies (9 atoms, 45 k-points, with a search for the band edges over many further k-points): 13 s on 16 vCPUs (AMD EPYC).", "Together these used 9.5 vCPU-minutes.", "Of these, the runs added for a study of the band edges with spin–orbit coupling (methods run: r²SCAN, r²SCAN+SOC) used 5.7 vCPU-minutes.", "A calculation may also rest on runs that weren't added for it."]}}